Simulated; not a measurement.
{"property": "local vibrational modes of a defect", "host": "germanium", "formula": "Ge", "defect": "Al on a site of Ge paired with P on a site of Ge", "symbol": "Al_Ge–P_Ge", "charge": "0", "space_group_of_the_host": "Fd-3m", "series": ["Local modes of P on a site of Ge paired with another defect, in germanium", "Local modes of Al_Ge–P_Ge in germanium, by charge", "Local modes of Al_Ge–P_Ge(0) across hosts"], "method": "Every value is calculated by DFT, and not measured, in the plane-wave PAW program VASP 6.6.1, and is in the meta-GGA r²SCAN unless it's under another method's name. The cell has 64 sites, on the measured lattice (at 298 K, doi:10.1107/S0021889875010965), with a shifted 2×2×2 k-mesh, a cutoff of 500 eV and the PAW files Al, Ge_d and P_GW. Each run began with a rough one in PBEsol. The form and spin that it starts from were the lowest at this charge in HSE06, in a search of many sites, shapes and spins in our DFT code, on an earlier build, in which this charge is stable for some Fermi levels. That leaves out states whose carrier spreads into the host's bands. Such a search misses a lower form in about 4% of cases. r²SCAN relaxed that start, and moved each light atom (P#2 and Al#1) by ±0.02 Å along three axes. The other force constants began as the perfect supercell's in r²SCAN, with guessed springs for new bonds. Those that a local mode needs were then calculated, by further moves along it, until at least 95% of it lay along calculated moves. That analysis is by our own code. To compare methods, r²SCAN, the screened hybrid HSE06 and the GGAs PBEsol and RPBE were each set to relax the defect in a cell of 64 sites with one k-point, and to move it there along the highest of those modes, up to three (only the highest of a degenerate set), allowing for a small change in their shape. All keep that one lattice. Each method's own would change its values. There is no dispersion term, spin–orbit coupling, temperature or zero-point expansion of the lattice.", "lab_check": "For modes of heavier atoms, r²SCAN passed a check against 45 measured lines in semiconductors, with none in an oxide. It found no mode for one. Its harmonic values of the rest were 2.0% off on average and 9% at worst, and its changes between defects in one host were 8% off, with the right sign in 269 of the 270 that were over 3%. HSE06 was about 2% off, and PBEsol and RPBE 3 to 4% too low. Over both H and heavier atoms, 45 isotope shifts were 4.6% off. Most of the measured lines were read in abstracts, reviews and tables, and no mode in a gap of the host's bands was among them.", "known_error": "No larger cell was tried in this host. In silicon, a cell of this size with this k-mesh mostly gave wavenumbers up to 3% lower than one of 216 sites, and another structure for H beside Pt or Ag. Harder PAW files at 950 eV changed 115 defects' modes by 0.5% on average and 7% at most. Moving every atom changed three defects' by at most 0.2%. A mode near a band's edge can count as local in one cell and not in another, and one can be missed if it's weakly localised, above all in a gap, or if it lies mostly on a displaced neighbour. Under 1,000 cm⁻¹ HSE06's values, which come from its forces, are now and then rough. ", "definitions": "A local mode here lies outside the perfect crystal's phonon bands (over 1% above their top, or in a gap and 2.5% clear of them), and has at least 30% of its kinetic energy on the light atoms and their neighbours. The defect's other atoms may have modes of their own, which are given apart, and only where they were calculated and lie over 2% above the bands. The point group is that of the atoms within about 3 Å of the defect, to 0.05 Å. Modes that it makes degenerate are given as one, at their mean, since the cell's shape and its k-points can split them, and can lower the point group too. Wavenumbers are harmonic unless they're called anharmonic, and are for each element's commonest isotope. Whether a mode shows in infrared absorption or Raman scattering isn't calculated. A light atom's force constants and own wavenumbers are with every other atom held, along its three principal axes, and aren't lines of a spectrum. Its quartiles are those of the wavenumbers among which its kinetic energy along that axis is shared once all atoms move. Inside the host's bands these are rough, since they rest mostly on the perfect crystal's force constants, and are no sharp lines. A small v is a vacancy.", "structure_in_r²SCAN": {"shape": "One Al lies on a 4-fold site of Ge, with 1 P at 2.42 Å and 3 Ge at 2.45 Å. One P lies on a 4-fold site of Ge, with 3 Ge at 2.41 Å and 1 Al at 2.42 Å. Those two atoms are 2.42 Å apart.", "point_group": "C3v", "atoms_Å": {"Al#1": "0.000 0.000 0.000", "P#2": "1.394 1.395 1.395", "Ge#3": "-0.022 2.772 2.772", "Ge#4": "2.772 2.772 -0.021", "Ge#5": "2.772 -0.022 2.772", "Ge#6": "-1.438 1.368 -1.438", "Ge#7": "1.368 -1.439 -1.438", "Ge#8": "-1.438 -1.439 1.368"}, "largest_force_left_eV/Å": 0.004}, "electrons_in_r²SCAN": {"net_spin_μB": 0, "least_gap_within_one_spin_at_the_k_point_eV": 0.86, "energies_of_other_net_spins_above_it_unrelaxed_with_64_sites_and_one_k_point_eV": {"2 μB": 0.83}}, "top_of_the_host's_phonon_bands_in_r²SCAN": "297 cm⁻¹, from the force constants of a perfect cell of 216 sites.", "local_modes": [{"r²SCAN_wavenumber_cm⁻¹": 397, "degeneracy": 1, "lies": "34% above the host's phonon bands", "motion": "It's shared by Al#1 and P#2.", "shares_of_its_kinetic_energy": {"P#2": 0.48, "Al#1": 0.47}, "moves_for_a_longest_of_1": {"Al#1": "-0.58 -0.58 -0.58", "P#2": "0.55 0.55 0.55", "Ge#3": "-0.02 -0.04 -0.04", "Ge#4": "-0.04 -0.04 -0.02", "Ge#5": "-0.04 -0.02 -0.04", "Ge#6": "0.05 -0.04 0.05", "Ge#7": "-0.04 0.05 0.05", "Ge#8": "0.05 0.05 -0.04"}, "changes_of_bonds_with_those_moves": {"P#2–Ge#3": -0.34, "P#2–Ge#5": -0.34, "P#2–Ge#4": -0.34, "Al#1–P#2": 1.94, "Al#1–Ge#6": -0.43, "Al#1–Ge#8": -0.43, "Al#1–Ge#7": -0.44}, "direction_of_P#2's_move": "0° from a ⟨111⟩ direction", "by_method_with_64_sites_and_one_k_point_cm⁻¹": {"r²SCAN": 401, "HSE06": 406, "PBEsol": 396, "RPBE": 410}, "methods'_range_as_%_of_their_mean": 3.5}, {"r²SCAN_wavenumber_cm⁻¹": 375, "degeneracy": 2, "split_in_this_cell_into_cm⁻¹": [375, 375], "lies": "26% above the host's phonon bands", "shares_of_its_kinetic_energy": {"Al#1": 0.73, "Ge#6": 0.07, "Ge#7": 0.07, "Ge#8": 0.07, "P#2": 0.04}, "by_method_with_64_sites_and_one_k_point_cm⁻¹": {"r²SCAN": 375, "HSE06": 377, "PBEsol": 364, "RPBE": 375}, "methods'_range_as_%_of_their_mean": 3.4}, {"r²SCAN_wavenumber_cm⁻¹": 334, "degeneracy": 2, "split_in_this_cell_into_cm⁻¹": [334, 334], "lies": "13% above the host's phonon bands", "shares_of_its_kinetic_energy": {"P#2": 0.73, "Ge#3": 0.06, "Ge#4": 0.06, "Ge#5": 0.06, "Al#1": 0.03}, "by_method_with_64_sites_and_one_k_point_cm⁻¹": {"r²SCAN": 336, "HSE06": 346, "PBEsol": 329, "RPBE": 338}, "methods'_range_as_%_of_their_mean": 4.9}], "light_atoms_in_r²SCAN": [{"atom": "P#2", "neighbours_Å": {"Ge#3": 2.408, "Ge#5": 2.409, "Ge#4": 2.409, "Al#1": 2.415}, "principal_axes": [{"axis": "-0.58 -0.58 -0.58", "force_constant_eV/Å²": 11.6, "own_wavenumber_cm⁻¹": 319, "quartiles_cm⁻¹": [240, 290, 400]}, {"axis": "0.27 -0.80 0.53", "force_constant_eV/Å²": 10.7, "own_wavenumber_cm⁻¹": 307, "quartiles_cm⁻¹": [330, 330, 330]}, {"axis": "-0.77 0.16 0.62", "force_constant_eV/Å²": 10.7, "own_wavenumber_cm⁻¹": 307, "quartiles_cm⁻¹": [330, 330, 330]}]}, {"atom": "Al#1", "neighbours_Å": {"P#2": 2.415, "Ge#6": 2.451, "Ge#8": 2.451, "Ge#7": 2.451}, "principal_axes": [{"axis": "0.80 -0.25 -0.55", "force_constant_eV/Å²": 11.1, "own_wavenumber_cm⁻¹": 334, "quartiles_cm⁻¹": [330, 380, 380]}, {"axis": "0.17 -0.78 0.61", "force_constant_eV/Å²": 11.1, "own_wavenumber_cm⁻¹": 334, "quartiles_cm⁻¹": [330, 370, 370]}, {"axis": "0.58 0.58 0.58", "force_constant_eV/Å²": 9.73, "own_wavenumber_cm⁻¹": 313, "quartiles_cm⁻¹": [200, 290, 400]}]}], "bonds_by_method_with_64_sites_and_one_k_point_Å": {"mean from P#2 to Ge#3, Ge#5 and Ge#4": {"r²SCAN": 2.408, "HSE06": 2.404, "PBEsol": 2.406, "RPBE": 2.404}, "Al#1–P#2": {"r²SCAN": 2.414, "HSE06": 2.416, "PBEsol": 2.412, "RPBE": 2.398}}, "host_crystal": {"primitive_cell_Å": ["0.0000 2.8289 -2.8289", "-2.8285 -2.8288 0.0000", "0.0000 2.8289 2.8289"], "supercell_matrices": {"64 sites": [[2, 4, 2], [2, 0, 2], [2, 0, -2]]}}, "run_times": ["r²SCAN relaxation, force constants and local modes, in VASP, in the small cell, on a 2×2×2 k-mesh (64 atoms): 10,301 s on 32 vCPUs (AMD EPYC).", "r²SCAN relaxation and displacements, in VASP, in the small cell (64 atoms): 1,254 s on 16 vCPUs (Intel Xeon).", "HSE06 relaxation and displacements, in VASP, in the small cell (64 atoms): 3,207 s on 32 vCPUs (Intel Xeon).", "PBEsol relaxation and displacements, in VASP, in the small cell (64 atoms): 743 s on 16 vCPUs (AMD EPYC).", "RPBE relaxation and displacements, in VASP, in the small cell (64 atoms): 688 s on 16 vCPUs (Intel Xeon).", "r²SCAN single point at another spin, in VASP, in the small cell (64 atoms): 223 s on 32 vCPUs (AMD EPYC)."]}